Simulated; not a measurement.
{"formula": "BiP3O9", "space_group": "P2_1/c", "property": "effective masses", "method": {"name": "r²SCAN without spin–orbit coupling or phonons, as the bare bands' conductivity masses, averaged over each edge's carriers at 300 K", "program": "The DFT code and BoltzTraP2 26.3.1", "known_error": "Without spin–orbit coupling, masses in compounds of Tl, Pb, Bi, Po or At can be far off, and in our tests on two lead chalcogenides were about four times the measured ones or more."}, "notes": ["A carrier's mass is the harmonic mean over directions.", "The distance to the next band is the least at one k-point, among the states within 0.1 eV of the edge.", "Spin–orbit coupling on its heavy atoms can change the masses markedly.", "Coordinates of k are in the reciprocal axes of the conventional cell.", "The remaining notes are on the crystal's structure and ground state.", "With spin–orbit coupling a gap in r²SCAN is usually too narrow, so it needn't be nearer the real one than the gap without."], "caution": "The crystal's structure or ground state is in some doubt; see the notes after the results.", "structure": {"cell": {"a": 7.19, "b": 6.946, "c": 13.769, "beta": 93.43}, "sites": [["Bi", "4e", 0.242, 0.1366, 0.0677], ["P", "4e", 0.234, 0.6859, 0.3637], ["P", "4e", 0.2939, 0.1023, 0.3235], ["P", "4e", 0.2943, 0.6079, 0.1588], ["O", "4e", 0.0869, 0.6113, 0.4273], ["O", "4e", 0.189, 0.5946, 0.8428], ["O", "4e", 0.1978, 0.5866, 0.2602], ["O", "4e", 0.207, 0.0343, 0.5886], ["O", "4e", 0.2162, 0.1786, 0.228], ["O", "4e", 0.2838, 0.2312, 0.4083], ["O", "4e", 0.2981, 0.6863, 0.6307], ["O", "4e", 0.4299, 0.6596, 0.4032], ["O", "4e", 0.4991, 0.5302, 0.1898]], "relaxed_in": "r²SCAN", "starting_structure": "a measured one from the Crystallography Open Database"}, "values": {"electron_mass_mₑ": 2.1, "electron_masses_by_direction_mₑ": {"along a": 0.95, "along b": 4.1, "normal to the ab plane": 9.5}, "electron_density_of_states_mass_mₑ": 4.4, "effective_density_of_conduction_states_at_300_K_per_cm3": 2.3e+20, "conduction_bottom_at": "near k = (0.5, 0.3, 0)", "distance_to_the_next_conduction_band_eV": 0.0, "hole_mass_mₑ": 2.3, "hole_masses_by_direction_mₑ": {"at 3° from [10−1]": 1.6, "at 23° from the normal to the bc plane": 1.8, "along b": 10}, "hole_density_of_states_mass_mₑ": 2.8, "effective_density_of_valence_states_at_300_K_per_cm3": 1.2e+20, "valence_top_at": "zone-boundary point k = (0.5, 0, 0)", "distance_to_the_next_valence_band_eV": 0.0}, "ground_state": {"method": "r²SCAN", "program": "dft", "energy_above_hull_meV_per_atom": 0, "magnetic_order": "none"}, "notes_on_the_results": {"notes": ["The remaining notes are on the crystal's structure and ground state.", "The ground state's band edges weren't searched for again with spin–orbit coupling, so its gap with that may be too wide.", "Without spin–orbit coupling, a wide gap in r²SCAN of an oxide of Bi is typically within about 10% of the measured edge of absorption."]}, "run_times": {"this_property": ["r²SCAN single point with band energies, 7 runs (52 atoms, 18 k-points): from 14 s (bands at 1 k-point) to 2.0 min (bands at 216 k-points) on 16 vCPUs (AMD EPYC), summing to 8.7 min.", "BoltzTraP2, band interpolation and Boltzmann transport (52 atoms, 10 bands, 675 irreducible k-points): 24 s on 4 vCPUs (AMD EPYC).", "Together these used 2.3 vCPU-hours."]}}